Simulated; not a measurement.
{"formula": "Cu2ZnGeSe4", "space_group": "I-42m", "property": "band gap under pressure", "method": {"name": "r²SCAN, from cells of slightly less and more volume with the shape and atoms relaxed, at 0 K", "program": "dft", "known_error": "In our tests of r²SCAN on nine mostly stiff crystals without moments, the gap's dE/d ln V was on average 1.0 eV from the measured one and its dE/dP 7 meV per GPa, though a soft crystal's error per GPa can be many times that."}, "notes": ["The remaining notes are on the crystal's structure and ground state.", "r²SCAN puts Cu's and Ag's filled d levels too high, so such a compound's gap is typically 0.6 to 1.1 eV too narrow, and can close."], "values": {"gap_slope_with_pressure_meV_per_GPa": 47.6, "gap_slope_with_log_volume_eV": -3.24, "least_direct_gap_slope_with_log_volume_eV": -3.24, "hydrostatic_bulk_modulus_GPa": 68.1}, "structure": {"cell": {"a": 5.578, "c": 11.192}, "sites": [["Cu", "4d", 0, 0.5, 0.25], ["Zn", "2a", 0, 0, 0], ["Ge", "2b", 0, 0, 0.5], ["Se", "8i", 0.245, 0.245, 0.3709]], "relaxed_in": "r²SCAN", "starting_structure": "a calculated one from the Materials Project"}, "ground_state": {"method": "r²SCAN", "program": "dft", "energy_above_hull_meV_per_atom": 8, "band_gap_eV": 0.09, "magnetic_order": "none"}, "notes_on_the_results": {"notes": ["With 1% less and more volume (steps of 0.01 in ln V), and the shape and atoms relaxed, the pressure changes by +0.70 and −0.66 GPa, which is a bulk modulus of 68.1 GPa. Each 1% of volume changes a by 0.34% and c by 0.33%.", "The r²SCAN gap changes by +33 meV when squeezed and by −32 meV when stretched, so dE/d ln V is −3.24 eV and dE/dP is 47.6 meV per GPa.", "The gap stays direct, so the least direct gap has nearly the same slope."]}, "run_times": {"this_property": ["r²SCAN relaxation in a fixed cell, 5 runs (8 atoms, 600 k-points): from 22 s (3 steps) to 34 s (2 steps) on 16 vCPUs, summing to 2.1 min.", "r²SCAN single point with band energies, 3 runs (8 atoms): from 43 s (147 k-points, bands at 90 k-points) to 57 s (245 k-points, bands at 114 k-points) on 4 vCPUs (Intel Xeon), summing to 2.6 min.", "Together these used 43 vCPU-minutes."]}}